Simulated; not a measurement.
{"formula": "Mg2Ru5GaP2", "space_group": "P4/mbm", "property": "Bader charges", "method": {"name": "r²SCAN, with Bader's analysis of the density", "program": "our DFT code", "known_error": "In our tests on over 100 crystals, our DFT code's and VASP's mean charges of an element differed by 0.01 e in the median, and by about 0.3 e at most, in perchlorates, where our DFT code's match a calculation with all the electrons."}, "notes": ["A Bader charge is not an oxidation state: in a salt it's usually smaller, and in an alloy it also counts how the atoms share the space.", "Our own script averages the atoms' charges, and gives any maximum of the density on a bond between two like atoms of a non-metal or metalloid to those atoms.", "Electrons between the atoms, as in an electride, count as an atom's unless the density has a maximum there."], "values": {"mean_charges_e": {"Mg": 1.64, "Ru": -0.57, "Ga": 0.28, "P": -0.35}, "mean_basin_volumes_Å3": {"Mg": 5.5, "Ru": 18.7, "Ga": 12.6, "P": 12.7}}, "structure": {"cell": {"a": 9.658, "c": 3.054}, "sites": [["Mg", "4g", 0.1722, 0.6722, 0], ["Ru", "2c", 0, 0.5, 0.5], ["Ru", "8j", 0.0726, 0.2061, 0.5], ["Ga", "2a", 0, 0, 0], ["P", "4g", 0.369, 0.869, 0]], "relaxed_in": "r²SCAN", "starting_structure": "a calculated one from the Alexandria database"}, "ground_state": {"method": "r²SCAN", "program": "our DFT code", "energy_above_hull_meV_per_atom": 0, "magnetic_order": "none"}, "run_times": {"this_property": ["Our DFT code, r²SCAN single point with Bader charges (20 atoms, 324 k-points): 27 s on 16 vCPUs (AMD EPYC)."]}}